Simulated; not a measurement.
{"formula": "YSc3(BO3)4", "space_group": "R32", "property": "Seebeck coefficient against doping and temperature", "of": {"carriers": "holes"}, "method": {"name": "Boltzmann equation at a constant relaxation time, on r²SCAN's bands with spin–orbit coupling", "program": "The DFT code and BoltzTraP2 26.3.1", "known_error": "In our only tests with gaps over 1 eV in r²SCAN, on three oxides and TiCoSb, whose gaps reach 2.2 eV, it fell short of all 14 measured coefficients, typically by a third."}, "notes": ["BoltzTraP2 interpolated the bands from 43 k-points that symmetry leaves distinct, and misses further points near the edges by about 2 meV.", "Each mass is that of one parabolic band with as many holes and the same conductivity or Seebeck coefficient.", "The values without an axis are for grains of all orientations side by side.", "While one sign of carrier conducts, the coefficient depends on how the relaxation time changes with energy, and not on its length. The second set of values has scattering in proportion to the density of states, which in doped crystals missed measurements by more, nearly always falling short, and sometimes had the wrong sign.", "Doping only moves the Fermi level in the static crystal's bands, which is crude at 10²¹ per cm³. Phonon drag and polarons are left out, and whether the crystal can be so doped or so heated isn't calculated.", "The remaining notes are on the crystal's structure and ground state.", "The gap in r²SCAN is typically 20 to 30% too narrow, by our tests."], "caution": "Some of these results are doubtful; see the notes after them.", "values": {"net_doping_per_cm3": [1e+18, 1e+19, 1e+20, 1e+21], "seebeck_coefficient_microvolt_per_K": {"300 K": [658, 461, 271, 121], "600 K": [761, 563, 366, 178], "900 K": [805, 607, 409, 214]}, "seebeck_coefficient_with_scattering_by_density_of_states_microvolt_per_K": {"300 K": [570, 372, 186, 66], "600 K": [690, 492, 297, 128], "900 K": [750, 552, 355, 168]}, "seebeck_coefficient_by_axis_microvolt_per_K": {"a": {"300 K": [668, 471, 283, 135], "600 K": [775, 577, 380, 190], "900 K": [815, 616, 418, 222]}, "c": {"300 K": [640, 443, 250, 87], "600 K": [726, 528, 331, 142], "900 K": [775, 577, 379, 187]}}, "conductivity_over_relaxation_time_1e18_per_ohm_m_s": {"300 K": [0.007, 0.07, 0.68, 5.8], "600 K": [0.0056, 0.055, 0.55, 5.0], "900 K": [0.0046, 0.046, 0.46, 4.3]}, "conductivity_over_relaxation_time_by_axis_1e18_per_ohm_m_s": {"a": {"300 K": [0.0068, 0.067, 0.66, 6.1], "600 K": [0.0059, 0.059, 0.59, 5.7], "900 K": [0.0052, 0.052, 0.52, 5.0]}, "c": {"300 K": [0.0076, 0.076, 0.72, 5.2], "600 K": [0.0048, 0.048, 0.46, 3.8], "900 K": [0.0034, 0.034, 0.33, 2.9]}}, "fermi_level_below_the_valence_band_top_eV": {"300 K": [-0.13, -0.07, -0.01, 0.08], "600 K": [-0.33, -0.21, -0.09, 0.05], "900 K": [-0.55, -0.37, -0.19, 0.0]}, "conductivity_mass_in_electron_masses": {"300 K": [4.0, 4.0, 4.2, 4.9], "600 K": [5.1, 5.1, 5.1, 5.6], "900 K": [6.1, 6.1, 6.2, 6.6]}, "seebeck_mass_in_electron_masses": {"300 K": [3.6, 3.6, 3.8, 4.5], "600 K": [4.0, 4.0, 4.0, 4.0], "900 K": [3.7, 3.7, 3.7, 3.6]}, "highest_power_factor_over_relaxation_time_1e10_W_per_m_K2_s": {"300 K": 8.5, "600 K": 16, "900 K": 20}, "doping_at_that_power_factor_per_cm3": {"300 K": 1e+21, "600 K": 1e+21, "900 K": 1e+21}, "seebeck_coefficient_at_that_power_factor_microvolt_per_K": {"300 K": 123, "600 K": 178, "900 K": 214}, "gap_of_these_bands_eV": 5.13}, "structure": {"cell": {"a": 9.745, "c": 7.873}, "sites": [["Y", "3a", 0, 0, 0], ["Sc", "9d", 0.5451, 0, 0], ["B", "3b", 0, 0, 0.5], ["B", "9e", 0.4544, 0, 0.5], ["O", "9e", 0.5948, 0, 0.5], ["O", "9e", 0.8593, 0, 0.5], ["O", "18f", 0.0166, 0.2054, 0.1755]], "relaxed_in": "r²SCAN", "starting_structure": "a calculated one from the Alexandria database"}, "ground_state": {"method": "r²SCAN", "program": "dft", "energy_above_hull_meV_per_atom": 18, "magnetic_order": "none"}, "notes_on_the_results": {"notes": ["The bands have a gap of 5.13 eV, against a gap of 5.13 eV without spin–orbit coupling.", "Within 0.3 eV of their top, the valence bands have maxima at Γ (one valley), at a point near k = (0, 0, 0.21) (2 valleys, 0.22 eV lower) and at Γ (one valley, in one spin–orbit branch, 0.25 eV lower). Here k is in the reciprocal axes of the conventional cell. Valleys with a barrier of under 15 meV between them count as one. Where the coupling parts the spins, a valley that is named for a point may lie beside it.", "The highest power factor is sought among the dopings of 10¹⁷ to 10²¹ per cm³ that give the coefficient the carriers' own sign, and leave the Fermi level within 0.5 eV of the gap. At 600 and 900 K it is still rising at one of those limits."]}, "run_times": {"this_property": ["r²SCAN+SOC single point with band energies, 2 runs (20 atoms, 54 k-points): 28 s (bands at 29 k-points) and 39 s (bands at 54 k-points) on 16 vCPUs (Intel Xeon).", "BoltzTraP2, band interpolation and Boltzmann transport (20 atoms, 42 bands, 43 irreducible k-points): 15 s on 4 vCPUs (AMD EPYC).", "BoltzTraP2, band interpolation and search for valleys (20 atoms, 42 bands, 43 irreducible k-points): 3 s on 4 vCPUs (AMD EPYC).", "Together these used 19 vCPU-minutes."]}}